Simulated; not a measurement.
{"formula": "Sr2PaS4", "space_group": "Pbam", "property": "orbital make-up of the electronic states", "method": {"name": "r²SCAN+rVV10, with Löwdin's projections of the states", "program": "our DFT code", "known_error": "In our tests on 61 crystals, our DFT code and VASP agreed within 0.05 eV on a centre and 1 point on a share nine times in ten, but another choice of orbitals often changes a share by 10 to 60% of itself, and typically moves a centre by 0.1 eV, or by 0.3 for an early metal's d and 0.7 for a metal's p."}, "notes": ["Our DFT code projects the states on free atoms' orbitals, made orthogonal by Löwdin's method, and our own script averages over energy, so counts and shares are approximate.", "A shell's centre is the mean energy of the middle 80% of its filled states, over all its element's atoms, and its marks are the means around their 10% and 90% points. Its count includes its share of the bonds, so a formally empty shell has one too.", "Energies are from the valence-band top, and states are counted down to −12 eV, or −17 for Pa 6d and S 3p. A shell may have gaps between its marks, so its centre is a mean and needn't be a level. Weight in a distant band can pull a mark far out, and the centre too.", "In reality the 5f states of Pa are much changed by spin–orbit coupling and by correlation, which are left out, so their figures are only a rough guide.", "The shares of the highest filled and the lowest empty state are means over any states that are degenerate with them. Those within 0.3 eV can differ, since a flatter band nearby can outweigh that state.", "The rest of the states lies in shells that aren't named, such as most elements' outer s, or in no orbital, as between the atoms. Most metals' empty p shells aren't projected on, so their neighbours' counts and shares take in part of that weight.", "The empty d shell of Sr is projected on for the shares, and not for the counts.", "The d shells of Sr and Pa are wide enough to take in part of the neighbours' states, so their weight in the filled states can be too high.", "The remaining notes are on the crystal's structure and ground state.", "Few compounds of Pa have been made, so a missing competing phase is likelier than usual.", "A partly filled 5f shell has several states in r²SCAN, and a calculation can end in one that is up to 0.1 eV per atom above the lowest, with another gap and another ranking of the magnetic orders.", "r²SCAN puts the filled 5f levels of protactinium too high and the empty ones too low, so the real gap may be much wider than r²SCAN's.", "With spin–orbit coupling a gap in r²SCAN+rVV10 is usually too narrow, so it needn't be nearer the real one than the gap without.", "r²SCAN+rVV10 can choose the wrong magnetic order, or give one to a crystal that really has none."], "caution": "The crystal's structure or ground state is in some doubt; see the notes after the results.", "values": {"filled_shells": {"Pa 6d": {"electrons_per_atom": 2.3, "centre_eV": null, "lower_mark_eV": null, "upper_mark_eV": -3.3}, "Pa 5f": {"electrons_per_atom": 1.8, "centre_eV": -1.26, "lower_mark_eV": -3.5, "upper_mark_eV": 0.0}, "S 3p": {"electrons_per_atom": 4.9, "centre_eV": -3.5, "lower_mark_eV": -4.6, "upper_mark_eV": -2.5}}, "shares_within_0.3_eV_of_the_valence_band_top_percent": {"Pa 5f": 97, "Sr 4d": 1, "S 3p": 1, "the rest": 1}, "shares_within_0.3_eV_of_the_conduction_band_bottom_percent": {"Pa 5f": 73, "Sr 4d": 10, "Pa 6d": 9, "S 3p": 4, "the rest": 4}, "shares_of_the_highest_filled_state_percent": {"Pa 5f": 98, "S 3p": 1, "the rest": 1}, "shares_of_the_lowest_empty_state_percent": {"Pa 5f": 69, "Pa 6d": 15, "Sr 4d": 9, "S 3p": 4, "the rest": 3}}, "structure": {"cell": {"a": 7.357, "b": 12.117, "c": 4.23}, "sites": [["Sr", "4g", 0.0842, 0.3165, 0], ["Pa", "2b", 0, 0, 0.5], ["S", "4g", 0.2339, 0.0476, 0], ["S", "4h", 0.1347, 0.7938, 0.5]], "relaxed_in": "r²SCAN+rVV10", "starting_structure": "a calculated one from the Alexandria database"}, "ground_state": {"method": "r²SCAN+rVV10", "program": "our DFT code", "energy_above_hull_meV_per_atom": 19, "magnetic_order": "antiferromagnetic", "kind_of_order_is_decided_in_this_method": false}, "notes_on_the_results": {"notes": ["Part of Pa 6d lies far down, among the s bands, which pull its lower mark down to −13.3 eV, and can pull its centre too, which comes out at −5.61 eV, so neither is given as a value.", "The remaining notes are on the crystal's structure and ground state.", "The ground state's moments on protactinium are the spins alone, without the orbital moments that spin–orbit coupling brings. The real moments on protactinium, and their order, may be quite different, or they may vanish.", "The magnetic order is undecided, since the lowest states are too close to rank with confidence.", "The gap depends on the order: in r²SCAN+rVV10 and on the same k-points, another state, with a net moment of 1.0 μB per formula unit, has a gap that is 0.18 eV narrower."]}, "run_times": {"this_property": ["Our DFT code, r²SCAN+rVV10 single point with density of states, 2 runs (28 atoms, 48 k-points, 280-point k-mesh for the density of states, spin-polarised): 72 s to 1.8 min each on 16 vCPUs (AMD EPYC).", "Of these, the runs added for the analysis of the shells (methods run: r²SCAN+rVV10) used 28 vCPU-minutes.", "Of these, the runs added for the analysis of the band edges (methods run: r²SCAN+rVV10) used 19 vCPU-minutes.", "A calculation may also rest on runs that weren't added for it."]}}